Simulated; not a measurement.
{"formula": "LuVO4", "space_group": "I4_1/amd", "property": "phonon spectrum", "method": {"name": "harmonic phonons by finite displacements in r²SCAN", "program": "The DFT code for the forces and phonopy 4.13 for the interpolation, with our own scripts for the force constants and sums", "known_error": "In our tests of r²SCAN on insulators without moments, the highest optical frequency at Γ, without any longitudinal shift, was typically 1.3% from the measured one (91 crystals) and the entropy at 298 K 1.2% (62), with nine in ten within about 6 and 4%, but one soft polar mode was 30% too low."}, "notes": ["The force constants are from frozen waves at 4 distinct wavevectors, on a superlattice that is at least 11 Å across.", "The LO–TO splitting is from Born charges and ε∞ found by perturbation theory with r²SCAN.", "The optical frequencies at Γ are without the shift of the longitudinal modes.", "The sums over the modes are given whether or not the crystal survives to each temperature, and leave out anharmonicity and thermal expansion.", "An instability between the calculated wavevectors could be missed, as could a weak one to a uniform strain.", "The Debye temperature is that of a Debye spectrum with the same mean frequency, and can lie far from the usual one, which rests on the sound waves.", "The dispersion's lines are in the reciprocal axes of the conventional cell, and run from Γ up to the wave that doubles the primitive cell. A point with * is interpolated, which is least sure for the lowest branches, and can make a real mode imaginary. At ζ = 0 the longitudinal modes have their shift for that direction.", "Wavevectors q are in the reciprocal axes of the conventional cell.", "The remaining notes are on the crystal's structure and ground state.", "In our tests on thirteen oxides of pentavalent V, the gap in r²SCAN was from 13% narrower than the measured one to 30% wider, and more often wider."], "values": {"has_imaginary_modes": false, "highest_frequency_cm-1": 978, "optical_frequencies_at_gamma_cm-1": [97, 108, 108, 115, 159, 159, 182, 182, 189, 190, 243, 243, 250, 250, 266, 269, 315, 315, 357, 380, 397, 397, 449, 456, 494, 799, 799, 828, 841, 857, 857, 903, 922], "highest_longitudinal_frequency_at_gamma_cm-1": 972, "frequencies_at_zone_boundary_cm-1": {"q = (0, 0, 1)": [56, 56, 99, 99, 111, 111, 165, 165, 195, 195, 201, 201, 231, 231, 251, 251, 263, 263, 293, 293, 294, 294, 381, 381, 413, 413, 486, 486, 791, 791, 868, 868, 902, 902, 916, 916], "q = (1/2, 0, 1/2)": [72, 85, 108, 113, 130, 132, 132, 156, 162, 168, 198, 201, 230, 248, 252, 257, 268, 288, 298, 315, 331, 334, 347, 366, 395, 424, 460, 512, 808, 810, 813, 850, 861, 907, 910, 971], "q = (1/2, 1/2, 0)": [79, 79, 113, 113, 134, 134, 160, 160, 178, 178, 195, 195, 205, 205, 254, 254, 264, 264, 310, 310, 337, 337, 342, 342, 433, 433, 473, 473, 819, 819, 847, 847, 900, 900, 924, 924]}, "dispersion_cm-1": {"(ζ, 0, 0)": {"ζ = 0": [0, 0, 0, 97, 108, 108, 115, 159, 159, 182, 189, 190, 213, 243, 250, 250, 266, 269, 272, 315, 316, 357, 380, 397, 397, 449, 456, 494, 799, 828, 841, 857, 857, 903, 922, 944], "ζ = 1/2*": [49, 62, 97, 105, 124, 130, 143, 159, 176, 182, 189, 199, 214, 231, 245, 253, 254, 272, 279, 308, 331, 339, 345, 392, 406, 441, 460, 494, 798, 822, 843, 864, 886, 901, 912, 939], "ζ = 1": [56, 56, 99, 99, 111, 111, 165, 165, 195, 195, 201, 201, 231, 231, 251, 251, 263, 263, 293, 293, 294, 294, 381, 381, 413, 413, 486, 486, 791, 791, 868, 868, 902, 902, 916, 916]}, "(ζ, ζ, 0)": {"ζ = 0": [0, 0, 0, 97, 108, 108, 115, 159, 159, 182, 189, 190, 213, 243, 250, 250, 266, 269, 272, 315, 316, 357, 380, 397, 397, 449, 456, 494, 799, 828, 841, 857, 857, 903, 922, 944], "ζ = 1/4*": [42, 65, 88, 107, 108, 123, 124, 160, 172, 184, 188, 197, 212, 223, 250, 251, 267, 277, 280, 312, 320, 342, 377, 378, 400, 452, 455, 490, 805, 827, 840, 857, 876, 905, 914, 942], "ζ = 1/2": [79, 79, 113, 113, 134, 134, 160, 160, 178, 178, 195, 195, 205, 205, 254, 254, 264, 264, 310, 310, 337, 337, 342, 342, 433, 433, 473, 473, 819, 819, 847, 847, 900, 900, 924, 924]}, "(0, 0, ζ)": {"ζ = 0": [0, 0, 0, 97, 108, 108, 115, 159, 159, 182, 182, 189, 243, 243, 250, 250, 266, 269, 295, 315, 315, 357, 380, 397, 397, 456, 457, 494, 799, 799, 841, 857, 857, 903, 922, 972], "ζ = 1/2*": [60, 60, 82, 82, 120, 131, 138, 138, 149, 198, 198, 212, 216, 249, 249, 267, 278, 299, 299, 321, 321, 331, 348, 348, 381, 427, 462, 521, 808, 808, 822, 849, 849, 904, 913, 976], "ζ = 1": [56, 56, 99, 99, 111, 111, 165, 165, 195, 195, 201, 201, 231, 231, 251, 251, 263, 263, 293, 293, 294, 294, 381, 381, 413, 413, 486, 486, 791, 791, 868, 868, 902, 902, 916, 916]}}, "density_of_states": {"bin_width_cm-1": 50, "percent_of_modes": [1, 7, 13, 12, 8, 12, 9, 6, 4, 4, 1, 0, 0, 0, 0, 0, 9, 4, 7, 2]}, "mean_frequency_cm-1": 386, "mean_frequency_by_element_cm-1": {"Lu": 127, "V": 435, "O": 438}, "debye_temperature_of_the_mean_frequency_K": 740, "widest_gap_cm-1": 269, "branch_groups": [{"branches": 28, "range_cm-1": [0, 522], "kinetic_energy_percent": {"O": 64, "Lu": 21, "V": 15}}, {"branches": 8, "range_cm-1": [791, 978], "kinetic_energy_percent": {"O": 77, "V": 22}}], "zero_point_energy_meV_per_atom": 71.7, "vibrational_free_energy_meV_per_atom": {"50 K": 72, "100 K": 70, "200 K": 60, "298 K": 43, "600 K": -45, "1000 K": -216}, "vibrational_entropy_J_per_K_mol_atoms": {"50 K": 1.4, "100 K": 5.3, "200 K": 13.5, "298 K": 20.3, "600 K": 34.8, "1000 K": 46.8}, "isochoric_heat_capacity_J_per_K_mol_atoms": {"50 K": 3.2, "100 K": 8.6, "200 K": 15.1, "298 K": 18.5, "600 K": 22.6, "1000 K": 24.0}, "isochoric_specific_heat_at_298_K_J_per_g_K": 0.382, "mean_on_site_force_constant_N_per_m": {"Lu": 208, "V": 821, "O": 251}, "rms_displacement_along_one_axis_at_298_K_Å": {"Lu": 0.068, "V": 0.065, "O": 0.094}, "rms_displacement_along_one_axis_at_0_K_Å": {"Lu": 0.03, "V": 0.036, "O": 0.06}, "rms_displacement_by_axis_at_298_K_Å": {"Lu": {"c": 0.066, "perpendicular to c": 0.069}, "V": {"c": 0.059, "perpendicular to c": 0.068}, "O": {"c": 0.087, "perpendicular to c": 0.097}}}, "measured": ["The measured highest Raman-active phonon that isn't an LO mode is 900 cm⁻¹, by Raman spectroscopy, on a single crystal (Rafailov et al., Crystals, 2020).", "A measured frequency includes anharmonicity, which a harmonic one leaves out, and a mode that the measurement doesn't see can lie higher.", "Measured: highest zone-centre phonon 899 cm⁻¹ (Raman)."], "structure": {"origin_choice": 2, "cell": {"a": 7.017, "c": 6.214}, "sites": [["Lu", "4a", 0, 0.75, 0.125], ["V", "4b", 0, 0.25, 0.375], ["O", "16h", 0, 0.0632, 0.1995]], "relaxed_in": "r²SCAN", "starting_structure": "a measured one from the Crystallography Open Database"}, "ground_state": {"method": "r²SCAN", "program": "dft", "energy_above_hull_meV_per_atom": 0, "magnetic_order": "none"}, "notes_on_the_results": {"notes": ["The zone's boundary is listed only where a wave doubles the cell. The softest mode there has 68% of its kinetic energy on Lu, 16% on O and 16% on V, and moves the atoms mostly perpendicular to c. Lu moves furthest."]}, "run_times": {"this_property": ["r²SCAN single point, 9 runs (12 atoms, 128 k-points): 5 to 43 s each on 4 vCPUs (AMD EPYC), summing to 4.4 min.", "r²SCAN single point, 19 runs (24 atoms, 64 k-points): 15 to 46 s each on 16 vCPUs, summing to 8.5 min.", "r²SCAN DFPT permittivity and Born charges with their ground state (12 atoms, 4×4×4 k-mesh): 2.5 min on 4 vCPUs (Intel Xeon).", "phonopy, phonon spectrum and thermal properties from given force constants (12 atoms): 2 s on 4 vCPUs (AMD EPYC).", "phonopy, phonon density of states from given force constants (12 atoms): 2 s on 4 vCPUs (AMD EPYC).", "phonopy, phonon dispersion from given force constants (12 atoms): 1 s on 4 vCPUs (AMD EPYC).", "Together these used 2.7 vCPU-hours."]}}